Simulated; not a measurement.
{"formula": "RbLiAl2Cl8", "space_group": "R-3", "property": "Bader charges", "method": {"name": "r²SCAN+rVV10, with Bader's analysis of the density", "program": "our DFT code", "known_error": "In our tests on over 100 crystals, our DFT code's and VASP's mean charges of an element differed by 0.01 e in the median, and by about 0.3 e at most, in perchlorates, where our DFT code's match a calculation with all the electrons."}, "notes": ["A Bader charge is not an oxidation state: in a salt it's usually smaller, and in an alloy it also counts how the atoms share the space.", "Our own script averages the atoms' charges, and gives any maximum of the density on a bond between two like atoms of a non-metal or metalloid to those atoms.", "The remaining notes are on the crystal's structure and ground state.", "The gap of a halide in r²SCAN+rVV10 is typically 25 to 35% too narrow, by our tests."], "structure": {"cell": {"a": 6.226, "c": 26.7}, "sites": [["Rb", "3a", 0, 0, 0], ["Li", "3b", 0, 0, 0.5], ["Al", "6c", 0, 0, 0.2474], ["Cl", "6c", 0, 0, 0.3278], ["Cl", "18f", -0.0023, 0.3282, 0.2235]], "relaxed_in": "r²SCAN+rVV10", "starting_structure": "a calculated one from the Alexandria database"}, "values": {"mean_charges_e": {"Rb": 0.89, "Li": 0.92, "Al": 2.46, "Cl": -0.84}, "mean_basin_volumes_Å3": {"Rb": 28.6, "Li": 3.8, "Al": 4.5, "Cl": 32.2}}, "ground_state": {"method": "r²SCAN+rVV10", "program": "our DFT code", "energy_above_hull_meV_per_atom": 0, "magnetic_order": "none"}, "run_times": {"this_property": ["Our DFT code, r²SCAN+rVV10 single point with Bader charges (12 atoms, 196 k-points): 11 s on 16 vCPUs (Intel Xeon)."]}}